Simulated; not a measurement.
{"formula": "LiTa3O8", "space_group": "P2_1/c", "property": "vacancy", "of": {"defect": "Li vacancy", "charge": 0}, "method": {"name": "r²SCAN supercell, relaxed in a fixed cell", "program": "dft", "known_error": "In 25 pure metals the vacancy's energy was 0.3 eV from the measured one on average and up to 1.1 eV off, and five vacancies other than O's in compounds with a gap were 0.2 to 1.1 eV too low; no alloy or metallic compound was checked, and of magnetic compounds only two oxides, whose O vacancies were 0.3 and 0.9 eV too high."}, "notes": ["It is in a supercell of 96 atoms that repeats every 9.0 Å.", "In the compound the chemical potential of Li is at most its element's, and wherever it is lower, the vacancy costs less by as much.", "Only the neutral defect was calculated, though in a crystal with a gap a charged one may cost less.", "The values leave out spin–orbit coupling.", "The remaining notes are on the crystal's structure and ground state.", "In a wide-gap oxide of Ti, V, Nb, Ta, Mo or W, the gap in r²SCAN is typically 0 to 15% below the measured edge of absorption, by our tests."], "caution": "Some of these results are doubtful; see the notes after them.", "structure": {"cell": {"a": 7.463, "b": 5.045, "c": 15.269, "beta": 107.26}, "sites": [["Li", "4e", 0.237, 0.2438, 0.0786], ["Ta", "4e", 0.0105, 0.7405, 0.1627], ["Ta", "4e", 0.2517, 0.7431, 0.4225], ["Ta", "4e", 0.498, 0.7387, 0.1666], ["O", "4e", 0.0005, 0.0634, 0.0983], ["O", "4e", 0.0854, 0.5882, 0.7844], ["O", "4e", 0.1477, 0.0652, 0.4513], ["O", "4e", 0.2345, 0.6003, 0.1545], ["O", "4e", 0.2769, 0.085, 0.8455], ["O", "4e", 0.3544, 0.6059, 0.5392], ["O", "4e", 0.4182, 0.0669, 0.2182], ["O", "4e", 0.4605, 0.5785, 0.8985]], "relaxed_in": "r²SCAN", "starting_structure": "a calculated one from the Materials Cloud three-dimensional crystals database, as copied in the data set Massive Atomic Diversity"}, "values": {"formation_energy_with_its_atom_put_in_its_element_eV": 5.88, "the_same_with_no_atom_moved_eV": 6.4, "element_as": "bcc Li (space group Im-3m)", "change_of_net_moment_muB": 1.0}, "ground_state": {"method": "r²SCAN", "program": "dft", "energy_above_hull_meV_per_atom": 0, "magnetic_order": "none"}, "notes_on_the_results": {"notes": ["Relaxing moves the nearest atoms: 6 O by 0.03 to 0.22 Å outwards.", "The crystal's gap in r²SCAN is 4.17 eV, and the vacancy leaves 1.0 empty states in it, about 0.9 eV above the valence band.", "Many real oxides, nitrides and halides trap a hole on one or two anions beside a cation's vacancy, and a functional without exact exchange tends to spread it. So such a vacancy's empty levels may lie much deeper in the gap, and nothing here shows that it is a shallow acceptor.", "A learned potential (PET-OMat) gave DFT its first guess, and found no other low minimum by pushing the atoms around this vacancy."]}, "run_times": {"this_property": ["The learned potential PET-OMat, relaxations of a supercell with a vacancy (95 atoms, 1 defect position): 2.1 min on 16 vCPUs (AMD EPYC).", "r²SCAN relaxation in a fixed cell, 3 runs (9 k-points): from 36 s (95 atoms, 5 steps) to 3.5 min (95 atoms, spin-polarised, 12 steps) on 16 vCPUs (AMD EPYC), summing to 5.0 min.", "r²SCAN single point, 6 runs: from 14 s (48 atoms, 36 k-points) to 87 s (95 atoms, 18 k-points, spin-polarised) on 16 vCPUs (AMD EPYC), summing to 5.8 min.", "r²SCAN single point (48 atoms, 18 k-points): 24 s on 4 vCPUs (AMD EPYC).", "Together these used 3.5 vCPU-hours.", "Its runs, timed or not, include those on the perfect crystal, but not any shared ones behind its element's energy."]}}